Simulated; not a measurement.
{"formula": "Mo3Te4Se2", "space_group": "P3m1", "property": "band gap", "method": {"name": "HSE06, without phonons or spin–orbit coupling, but for the values that name the coupling", "program": "dft"}, "notes": ["The change that spin–orbit coupling makes to the gap is from HSE06 made self-consistent with it.", "In our tests on 16 gaps under 4 eV, HSE06 with the coupling was 0.2 eV narrower than measured on average, and it can be 1 eV narrower in an ionic crystal."], "structure": {"cell": {"a": 3.457, "c": 21.417}, "sites": [["Mo", "1a", 0, 0, 0], ["Mo", "1a", 0, 0, 0.3479], ["Mo", "1b", "1/3", "2/3", 0.6648], ["Te", "1a", 0, 0, 0.5795], ["Te", "1a", 0, 0, 0.7501], ["Te", "1b", "1/3", "2/3", 0.0853], ["Te", "1b", "1/3", "2/3", 0.9147], ["Se", "1b", "1/3", "2/3", 0.2728], ["Se", "1b", "1/3", "2/3", 0.4232]], "relaxed_in": "r²SCAN+rVV10", "starting_structure": "a calculated one from the Alexandria database"}, "values": {"band_gap_eV": 0.61, "gap_type": "direct", "valence_top_at": "H", "conduction_bottom_at": "H", "least_direct_gap_eV": 0.61, "band_gap_with_spin_orbit_eV": 0.45, "least_direct_gap_with_spin_orbit_eV": 0.45}, "ground_state": {"method": "r²SCAN+rVV10", "program": "dft", "energy_above_hull_meV_per_atom": 38, "band_gap_eV": 0.38, "band_gap_with_spin_orbit_eV": 0.3, "magnetic_order": "none"}, "notes_on_the_results": {"notes": ["The conduction bands are as low at K, to within 0.01 eV.", "The coupling changes the ground state's gap, and its direct gaps on average, by so little that the bands are taken not to be inverted by it."], "on_the_method": {"known_error": "In our tests on 27 semiconductors to which it gave under 1 eV, HSE06 missed the measured gap by 0.2 eV on average."}}, "run_times": {"this_property": ["HSE06 single point with band energies, 2 runs (9 atoms): 39 s (49 k-points, bands at 6 k-points) and 95 s (144 k-points, bands at 4 k-points) on 16 vCPUs (AMD EPYC).", "HSE06 single point, 2 runs (9 atoms): 39 s (49 k-points) and 37 min (144 k-points) on 16 vCPUs (AMD EPYC).", "HSE06+SOC single point with band energies, 2 runs (9 atoms, 49 k-points): 2.9 min (bands at 2 k-points) and 3.3 min (bands at 4 k-points) on 32 vCPUs (AMD EPYC).", "Together these used 14 vCPU-hours."]}}